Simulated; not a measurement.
{"formula": "BiN3S4Cl4", "space_group": "P-1", "property": "electric field gradients and quadrupole couplings", "method": {"name": "r²SCAN+rVV10", "program": "dft", "known_error": "In our tests on 74 crystals, 83 quadrupole couplings of various elements lay typically 10% from the measured ones, and within 25% four times in five, though small ones can be far off."}, "notes": ["The gradients are for atoms at rest. Vzz is the tensor's principal value of largest size. A coupling is the size of eQVzz/h, for the isotope's tabulated quadrupole moment Q (Stone, IAEA, INDC(NDS)-0833, 2021, and for Bi arXiv:2503.19488). A site's number counts its element's sites in the structure's order. The gradients are calculated with harder PAW data than usual, which can change the gradients at elements other than Bi by about a tenth.", "Spin–orbit coupling is left out, which can move the gradients at and beside Bi. In our tests it moved some heavy elements' by next to nothing, and Bi's in Bi₂Se₃ by over half."], "caution": "Some of these results are doubtful; see the notes after them.", "structure": {"cell": {"a": 7.429, "b": 9.281, "c": 9.211, "alpha": 67.52, "beta": 86.85, "gamma": 76.38}, "sites": [["Bi", "2i", 0.2447, 0.0386, 0.3819], ["N", "2i", 0.0522, 0.5745, 0.3254], ["N", "2i", 0.1081, 0.6921, 0.0176], ["N", "2i", 0.4142, 0.5677, 0.3139], ["S", "2i", 0.0274, 0.3549, 0.8492], ["S", "2i", 0.2438, 0.5334, 0.4139], ["S", "2i", 0.3045, 0.7121, 0.9594], ["S", "2i", 0.4985, 0.6325, 0.1482], ["Cl", "2i", 0.1178, 0.7825, 0.6155], ["Cl", "2i", 0.146, 0.9496, 0.1777], ["Cl", "2i", 0.3071, 0.3031, 0.1646], ["Cl", "2i", 0.4046, 0.1203, 0.6239]], "relaxed_in": "r²SCAN+rVV10", "starting_structure": "a measured one from the Crystallography Open Database"}, "values": {"sites": {"Bi": {"Vzz_1e21_V_per_m2": -19.1, "asymmetry": 0.31, "Vzz_axis": "towards a neighbouring Cl", "isotope": "209Bi", "quadrupole_coupling_size_MHz": 195, "highest_NQR_line_MHz": 32.2}, "N1": {"Vzz_1e21_V_per_m2": -6.83, "asymmetry": 0.86, "isotope": "14N", "quadrupole_coupling_size_MHz": 3.37, "highest_NQR_line_MHz": 3.26}, "N2": {"Vzz_1e21_V_per_m2": -7.8, "asymmetry": 0.53, "isotope": "14N", "quadrupole_coupling_size_MHz": 3.85, "highest_NQR_line_MHz": 3.4}, "N3": {"Vzz_1e21_V_per_m2": -7.26, "asymmetry": 0.66, "isotope": "14N", "quadrupole_coupling_size_MHz": 3.59, "highest_NQR_line_MHz": 3.28}, "S1": {"Vzz_1e21_V_per_m2": 18.7, "asymmetry": 0.2, "isotope": "33S", "quadrupole_coupling_size_MHz": 31.3, "highest_NQR_line_MHz": 15.8}, "S2": {"Vzz_1e21_V_per_m2": 18.3, "asymmetry": 0.09, "isotope": "33S", "quadrupole_coupling_size_MHz": 30.7, "highest_NQR_line_MHz": 15.4}, "S3": {"Vzz_1e21_V_per_m2": 19.6, "asymmetry": 0.62, "isotope": "33S", "quadrupole_coupling_size_MHz": 32.9, "highest_NQR_line_MHz": 17.5}, "S4": {"Vzz_1e21_V_per_m2": 20.1, "asymmetry": 0.58, "isotope": "33S", "quadrupole_coupling_size_MHz": 33.7, "highest_NQR_line_MHz": 17.8}, "Cl1": {"Vzz_1e21_V_per_m2": -7.26, "asymmetry": 0.34, "isotope": "35Cl", "quadrupole_coupling_size_MHz": 14.4, "highest_NQR_line_MHz": 7.31}, "Cl2": {"Vzz_1e21_V_per_m2": 15.2, "asymmetry": 0.01, "isotope": "35Cl", "quadrupole_coupling_size_MHz": 30.0, "highest_NQR_line_MHz": 15.0}, "Cl3": {"Vzz_1e21_V_per_m2": 11.3, "asymmetry": 0.28, "isotope": "35Cl", "quadrupole_coupling_size_MHz": 22.4, "highest_NQR_line_MHz": 11.3}, "Cl4": {"Vzz_1e21_V_per_m2": 8.63, "asymmetry": 0.74, "isotope": "35Cl", "quadrupole_coupling_size_MHz": 17.1, "highest_NQR_line_MHz": 9.26}}}, "ground_state": {"method": "r²SCAN+rVV10", "program": "dft", "energy_above_hull_meV_per_atom": 232, "magnetic_order": "none"}, "notes_on_the_results": {"notes": ["By Löwdin's projections, Bi's p orbital along the axis of Vzz holds 0.63 electrons, and the two across it 0.60 each on average. These counts move charge from anions to cations, so they compare only between sites with like neighbours, and to about 0.03 electron. In our tests an imbalance of under 0.2 electron followed the gradient poorly.", "Where the asymmetry is near 1, Vzz's sign and axis say little.", "The remaining notes are on the crystal's structure and ground state.", "Spin–orbit coupling narrows the gap in r²SCAN+rVV10 little, if at all. In our tests on such compounds of Pb, Bi or Po, that gap was typically 20 to 30% narrower than HSE06's, which may itself be too wide."]}, "run_times": {"this_property": ["r²SCAN+rVV10 single point with electric field gradients (24 atoms, 80 k-points, 800 eV cutoff): 66 s on 16 vCPUs (AMD EPYC).", "r²SCAN+rVV10 single point (24 atoms, 80 k-points): 30 s on 16 vCPUs (AMD EPYC).", "Together these used 26 vCPU-minutes."]}}